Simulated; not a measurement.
{"formula": "Ba8Bi5I", "space_group": "I-4", "property": "electric field gradients and quadrupole couplings", "method": {"name": "r²SCAN+rVV10", "program": "dft", "known_error": "In our tests on 74 crystals, 83 quadrupole couplings of various elements lay typically 10% from the measured ones, and within 25% four times in five, though small ones can be far off."}, "notes": ["The gradients are for atoms at rest. Vzz is the tensor's principal value of largest size. A coupling is the size of eQVzz/h, for the isotope's tabulated quadrupole moment Q (Stone, IAEA, INDC(NDS)-0833, 2021, and for Bi arXiv:2503.19488). A site's number counts its element's sites in the structure's order. The gradients are calculated with harder PAW data than usual, which can change the gradients at elements other than Bi by about a tenth.", "Spin–orbit coupling is left out, which can move the gradients at and beside Bi and I. In our tests it moved some heavy elements' by next to nothing, and Bi's in Bi₂Se₃ by over half.", "The remaining notes are on the crystal's structure and ground state.", "The ground state's two gaps alone don't show whether spin–orbit coupling has inverted the bands.", "Without spin–orbit coupling, the gap in r²SCAN+rVV10 of a compound of Pb, Bi or Po can be far wider than the real one, as it is in PbTe and Bi₂Te₃.", "With spin–orbit coupling a gap in r²SCAN+rVV10 is usually too narrow, unless the bands are inverted, so it needn't be nearer the real one than the gap without."], "caution": "Some of these results are doubtful; see the notes after them.", "values": {"sites": {"Ba1": {"Vzz_1e21_V_per_m2": 7.08, "asymmetry": 0.37, "isotope": "137Ba", "quadrupole_coupling_size_MHz": 40.4, "highest_NQR_line_MHz": 20.7}, "Ba2": {"Vzz_1e21_V_per_m2": 8.49, "asymmetry": 0.87, "isotope": "137Ba", "quadrupole_coupling_size_MHz": 48.5, "highest_NQR_line_MHz": 27.1}, "Bi1": {"Vzz_1e21_V_per_m2": 14.0, "asymmetry": 0.0, "Vzz_axis": "along c", "isotope": "209Bi", "quadrupole_coupling_size_MHz": 143, "highest_NQR_line_MHz": 23.8}, "Bi2": {"Vzz_1e21_V_per_m2": 13.3, "asymmetry": 0.83, "Vzz_axis": "towards a neighbouring Ba", "isotope": "209Bi", "quadrupole_coupling_size_MHz": 136, "highest_NQR_line_MHz": 21.3}, "I": {"Vzz_1e21_V_per_m2": 2.17, "asymmetry": 0.0, "isotope": "127I", "quadrupole_coupling_size_MHz": 36.1, "highest_NQR_line_MHz": 10.8}}}, "structure": {"cell": {"a": 10.618, "c": 10.602}, "sites": [["Ba", "8g", 0.0729, 0.3159, 0.9358], ["Ba", "8g", 0.0759, 0.1683, 0.3032], ["Bi", "2a", 0, 0, 0], ["Bi", "8g", 0.1303, 0.2481, 0.6204], ["I", "2c", 0, 0.5, 0.25]], "relaxed_in": "r²SCAN+rVV10", "starting_structure": "a calculated one from the Alexandria database"}, "ground_state": {"method": "r²SCAN+rVV10", "program": "dft", "energy_above_hull_meV_per_atom": 0, "magnetic_order": "none"}, "notes_on_the_results": {"notes": ["By Löwdin's projections, Bi1's p orbital along the axis of Vzz holds 1.29 electrons, and the two across it 1.32 each on average; Bi2's p orbital along the axis of Vzz holds 1.31 electrons, and the two across it 1.32 each on average. These counts move charge from anions to cations, so they compare only between sites with like neighbours, and to about 0.03 electron. In our tests an imbalance of under 0.2 electron followed the gradient poorly.", "Where the asymmetry is near 1, Vzz's sign and axis say little."]}, "run_times": {"this_property": ["r²SCAN+rVV10 single point with electric field gradients (14 atoms, 4×4×4 k-mesh, 800 eV cutoff): 8.0 min on 4 vCPUs (Intel Xeon).", "r²SCAN+rVV10 single point (14 atoms, 4×4×4 k-mesh): 1.9 min on 4 vCPUs (Intel Xeon).", "Together these used 40 vCPU-minutes."]}}